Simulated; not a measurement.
{"formula": "AgTiS2", "space_group": "P6_3/mmc", "property": "Bader charges", "method": {"name": "r²SCAN, with Bader's analysis of the density", "program": "our DFT code", "known_error": "In our tests on over 100 crystals, our DFT code's and VASP's mean charges of an element differed by 0.01 e in the median, and by about 0.3 e at most, in perchlorates, where our DFT code's match a calculation with all the electrons."}, "notes": ["A Bader charge is not an oxidation state: in a salt it's usually smaller, and in an alloy it also counts how the atoms share the space.", "Our own script averages the atoms' charges, and gives any maximum of the density on a bond between two like atoms of a non-metal or metalloid to those atoms.", "Electrons between the atoms, as in an electride, count as an atom's unless the density has a maximum there."], "structure": {"cell": {"a": 3.4, "c": 15.382}, "sites": [["Ag", "2c", "1/3", "2/3", 0.25], ["Ti", "2a", 0, 0, 0], ["S", "4f", "1/3", "2/3", 0.0936]], "relaxed_in": "r²SCAN", "starting_structure": "a calculated one from the Alexandria database"}, "values": {"mean_charges_e": {"Ag": 0.31, "Ti": 1.75, "S": -1.03}, "mean_basin_volumes_Å3": {"Ag": 23.3, "Ti": 9.0, "S": 22.3}}, "ground_state": {"method": "r²SCAN", "program": "our DFT code", "energy_above_hull_meV_per_atom": 68, "magnetic_order": "none"}, "run_times": {"this_property": ["Our DFT code, r²SCAN single point with Bader charges (8 atoms, 900 k-points): 17 s on 4 vCPUs (AMD EPYC)."]}}